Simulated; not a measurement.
{"formula": "TlPdTc2O8", "space_group": "P-1", "property": "magnetic ground state among collinear orders", "method": {"name": "r²SCAN", "program": "dft", "known_error": "On insulators without a U in our tests, it told rightly whether a magnet has a net moment or is an antiferromagnet in 124 of 135, missed measured ordered moments by 0.4 μB on average, and gave an order to 9 of 22 that really have none. Its competing phases and elements may have used any of our builds. Put on one zero, their energies agreed within 0.13 meV per atom in nine of ten, but about one magnetic run in fifty ended in another state."}, "notes": ["The moments are spins alone, and a site's is that within a sphere whose radius is about 0.4 of its atom's shortest bond.", "The values with spin–orbit coupling rest on a further run, with no atom moved and the spins started along c. All the others leave it out."], "caution": "Some of these results are doubtful; see the notes after them.", "values": {"magnetic_order": "antiferromagnetic", "kind_of_order_is_decided_in_this_method": true, "net_moment_μB_per_formula_unit": 0.0, "site_moments_μB": {"Pd": [0.42, -0.42]}, "with_spin_orbit": {"sizes_of_spin_moments_μB": {"Pd": 0.41}}, "without_it_on_the_same_k_points": {"sizes_of_spin_moments_μB": {"Pd": 0.42}}, "list_of_orders": [{"order": "the ground state's order (spins opposed in all of the Pd–Pd pairs at 4.92 Å, all at 5.02 Å and none at 8.68 Å)", "energy_meV_per_magnetic_atom": -56}, {"order": "spins opposed in all of the Pd–Pd pairs at 4.92 Å, all at 5.02 Å and all at 8.68 Å", "energy_meV_per_magnetic_atom": -56}, {"order": "spins opposed in none of the Pd–Pd pairs at 4.92 Å, all at 5.02 Å and all at 8.68 Å", "energy_meV_per_magnetic_atom": -55}, {"order": "spins opposed in none of the Pd–Pd pairs at 4.92 Å, all at 5.02 Å and none at 8.68 Å", "energy_meV_per_magnetic_atom": -55}, {"order": "no moments", "energy_meV_per_magnetic_atom": 0}]}, "structure": {"cell": {"a": 4.923, "b": 5.02, "c": 8.682, "alpha": 87.54, "beta": 79.24, "gamma": 73.13}, "sites": [["Tl", "1a", 0, 0, 0], ["Pd", "1b", 0, 0, 0.5], ["Tc", "2i", 0.3791, 0.4299, 0.2716], ["O", "2i", 0.1529, 0.7734, 0.2898], ["O", "2i", 0.2708, 0.5757, 0.7333], ["O", "2i", 0.2865, 0.2262, 0.4277], ["O", "2i", 0.3683, 0.2856, 0.0976]], "relaxed_in": "r²SCAN", "starting_structure": "a calculated one from the Alexandria database"}, "ground_state": {"method": "r²SCAN", "program": "dft", "energy_above_hull_meV_per_atom": 42}, "notes_on_the_results": {"notes": ["By their coarse meshes of k-points, the list's energies can be several meV off. The list's structure is the one to which the ground state's order relaxed, which favours that order. Once they have relaxed too, others can lie far closer to it.", "The crystal's relaxation began in space group C2/m with 12 atoms in the primitive cell, and didn't keep that symmetry.", "Spins are opposed in all of the Pd–Pd pairs at 4.92 Å and in all at 5.02 Å. The spins form alternating (110) layers, 3.9 Å apart.", "This is the lowest state found from 24 collinear starts. The list's distances and energies, per Pd, are from rougher runs with fewer k-points, on one structure close to the final one. With the two compared states relaxed and with the full k-points, this state lies 22 meV per Pd below parallel spins. The list leaves out further states. In the list, the state at 0 is a metal.", "Without a U, the gap in r²SCAN of a compound with moments on an open d shell can be several times too narrow."]}}